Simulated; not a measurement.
{"series": "Guests put into the same voids of amorphous Ru₅₀Ta₅₀, in which only the guest changes", "guest": "Ir", "host": "amorphous Ru₅₀Ta₅₀", "what": "One extra Ir atom, put in turn into each cell's roomiest void and the roomiest that lies 4.5 Å or more from that, and the lowest way that was found out of the place in which it comes to rest. That can be the site of a host atom, which it has pushed away. These are single hops, often uphill or with neighbours moving too, and not a path across the film.", "method": "Plane-wave PAW DFT in our DFT code, in neutral cells at the host's own lattice, with a Gaussian smearing of 0.1 eV and no vibrational terms. r²SCAN relaxed the atoms to about 0.025 eV/Å, and ran climbing-image elastic bands to 0.06, at the one k-point (¼, ¼, ¼) and without the program's default test that a top has only one unstable direction. Its energies are single points with a search for lower electronic states, on a shifted 2×2×2 mesh, with a smooth cutoff centred on 570 eV, and are extrapolated to no smearing. PBEsol and RPBE have the same structures, scaled to the host's volume in that functional, with no relaxation or search of their own, so a very low barrier can come out negative. They start from r²SCAN's state, or for a foreign guest from V to Ni afresh, with a moment on it.", "search": "The learned potential PET-MAD-S 1.6 let the guest fall, up to six times, to any lower state that it found within 2 Å or behind a barrier under 0.3 eV. It then pulled it in up to 16 directions until it rested in a well 2 Å or more away, and relaxed up to six of those paths. r²SCAN ran up to four of the lowest. From r²SCAN's start, another learned potential then made bands to up to 32 points around the guest, and r²SCAN ran up to three of the lowest. Where r²SCAN met a lower start, both searches proposed again from there, for up to six rounds in all. r²SCAN's lowest band from the last start that moves the guest 1.8 Å or more is given, with any that ends in a well preferred. In 1 of the voids a like guest's result pointed to a much lower path or site, so its path, or its whole structure with this guest in its place, was tried too, with more rounds from any lower start. ", "definitions": "The solution energy is the cell's with the guest, less the host's and that of an atom of the guest's element. Where the host relaxed to a lower state once the guest was taken out, that state is the reference (host_settled_by_eV). The barrier is the path's top over its start, and the top over the element is the sum of those two. Any settling of the glass along the path counts in its top and end. An element's reference is its crystal, relaxed in each functional: face-centred cubic Ir. A rate is (kT/h) exp(−barrier/kT), with that prefactor assumed, for a guest that is already at the start. It ignores the hop back, and so is no rate of diffusion. Neighbours lie within 0.45 Å of the sum of the two covalent radii. Charges and volumes are Bader's, and are null where the program warned of unstable basins at or beside the guest, and for Be, whose charges proved erratic. Moments are Hirshfeld's, and in a host that is otherwise no magnet a small one on the cell alone may be an artefact. atoms_near lists those within 3.6 Å of the guest, by their x, y and z from it in Å. band is at the one k-point, and gives each image's distance of the guest from its start in Å, and its energy in eV. Of the other bands, an unfinished one was usually stopped as too high, so its top is no saddle, and one to no well ends under 0.05 eV below its top. band's_warnings are the program's own codes. estimated_change_at_a_relaxed_volume_eV comes from the pressures and the bulk modulus, and isn't included in any value.", "lab_check": "This missed its check. In 16 scored cases in glasses of metals alone, the main method's mean barrier was on average 48% from the measured activation energy of diffusion (Hahn et al., 1987; Dörner and Mehrer, 1991; Sharma et al., 1994; Faupel et al., 2003; Rigoni et al., 2024), and too low in all, where our mark was 20%. So these single hops' barriers and rates shouldn't be taken for those of long-range diffusion. Changes between guests in one glass were off by a mean of 0.18 eV, or 65% of their measured size, and 8 of the 8 over 0.3 eV had the right sign. Ag's mean barrier in CuZr was 32% over a doubtful measurement that we had set aside beforehand. No solution energy was checked.", "known_errors": "Sites differ, so in nitrides and carbides a case's mean solution energy has a standard error of about 0.24 eV (34% of its typical size), and its mean barrier one of 0.23 eV (18%). In other hosts those are 0.16 eV (26%) and 0.18 eV (16%). A missed path leaves a barrier too high, and a missed site leaves a solution energy too high and usually its barrier too low. A settling of the glass that no run exposed counts as binding, and leaves a solution energy too low. The later rounds of the search lowered the first round's top by over 0.1 eV in 161 of 791 voids. In 5% of hops the motion across the top is chiefly the host's, so the barrier of the guest's own step may differ. In 15 cases, a search twice as hard from another seed moved 90 solution energies by a mean of 0.24 eV (31% of their mean size): 22 down and 14 up by over 0.1 eV, and at worst by 2.0. It moved 88 barriers by a mean of 0.29 eV (22% of their mean size): 22 down and 24 up by over 0.1 eV, and at worst by 2.5. It moved those 15 cases' mean barriers by a mean of 0.16 eV (12% of their mean size). Going from the one k-point to the mesh moved 1309 barriers of voids and vacancies by a mean of 0.05 eV (5% of their mean size), and a 3×3×3 mesh then moved 16 voids' barriers by a mean of 0.02 eV (1% of their mean size). VASP's r²SCAN, on the same structures, differed from 23 barriers by a mean of 0.005 eV (0.5% of their mean size). The test of a top's order left 13 voids' barriers unchanged, 12 of them in metallic glasses. Three more, in trial cells of nitrides, gave no comparison, as the repeat found a lower start. No larger cell was tried.", "the_host": {"cells": "3 periodic cells with no surface, chosen from four or five for a low energy and no strong Bragg peak, though so small a cell can be partly ordered or demixed. Learned potentials quenched them from the melt (NEP89, under 1 GPa, at about 9 K/ps; PET-MAD-S 1.6 at about 60 and 70 K/ps). The learned PET-MAD-S 1.6 annealed each briefly and kept whichever of 550 or more local disturbances, swaps of unlike atoms among them, lowered it, and r²SCAN relaxed it to about zero stress. Such a glass can still settle further, and a deposited film can be more porous, less pure or crystalline.", "atoms_in_a_cell": {"Ru": 50, "Ta": 50}, "in_r²SCAN_without_spin": {"density_g_cm3": 14.5, "one_cell's_rough_bulk_modulus_GPa": 250, "states_at_the_Fermi_level_per_eV_and_atom": 0.72, "mean_Bader_charges_e": {"Ru": -1.0, "Ta": 1.0}}}, "over_the_voids": {"solution_energy_eV": {"count": 6, "mean": {"r²SCAN": -0.36, "PBEsol": -0.28, "RPBE": -0.34}, "r²SCAN's_range": [-1.09, 0.31], "r²SCAN's_standard_error": 0.23, "methods'_agreement_beyond_0.05_eV": {"on_each_member's_sign": {"agree": 4, "disagree": 0, "too_close_to_tell": 2}, "on_each_pair's_order": {"agree": 14, "disagree": 0, "too_close_to_tell": 1}}}, "barrier_eV": {"count": 6, "mean": {"r²SCAN": 1.25, "PBEsol": 1.24, "RPBE": 1.16}, "r²SCAN's_range": [0.43], "r²SCAN's_standard_error": 0.35, "methods'_agreement_beyond_0.05_eV": {"on_each_member's_sign": {"agree": 6, "disagree": 0}, "on_each_pair's_order": {"agree": 12, "disagree": 0, "too_close_to_tell": 3}}}, "top_over_the_element_eV": {"count": 6, "mean": {"r²SCAN": 0.88, "PBEsol": 0.96, "RPBE": 0.82}, "r²SCAN's_range": [0.46], "r²SCAN's_standard_error": 0.16, "methods'_agreement_beyond_0.05_eV": {"on_each_member's_sign": {"agree": 6, "disagree": 0}, "on_each_pair's_order": {"agree": 14, "disagree": 0, "too_close_to_tell": 1}}}}, "voids": [{"cell": 1, "solution_energy_eV": {"r²SCAN": -0.59, "PBEsol": -0.5, "RPBE": -0.54}, "barrier_eV": {"r²SCAN": 1.54, "PBEsol": 1.47, "RPBE": 1.43}, "top_over_the_element_eV": {"r²SCAN": 0.95, "PBEsol": 0.96, "RPBE": 0.89}, "end_over_start_eV": {"r²SCAN": 0.75, "PBEsol": 0.82, "RPBE": 0.72}, "log10_of_the_hop's_rate_per_s": {"100 °C": {"r²SCAN": -8.0, "PBEsol": -7.0, "RPBE": -6.4, "spread": 1.6}, "400 °C": {"r²SCAN": 1.6, "PBEsol": 2.1, "RPBE": 2.5, "spread": 0.9}}, "in_r²SCAN": {"start's_distance_from_the_void_Å": 1.1, "at_the_start": {"neighbours": {"Ru": {"count": 6, "shortest_Å": 2.6, "mean_Å": 2.74}, "Ta": {"count": 5, "shortest_Å": 2.52, "mean_Å": 2.82}}, "charge_e": -1.13, "volume_Å³": 18.7, "moment_μB": 0.0, "atoms_near": "Ta -0.23 1.66 -1.88; Ru -2.22 -1.29 0.40; Ru 1.80 -1.81 0.60; Ta 0.62 2.37 0.96; Ru -1.28 0.98 2.22; Ru -0.75 -1.52 -2.17; Ta -0.36 -1.49 2.31; Ru 1.56 0.31 2.28; Ta 1.63 -0.62 -2.25; Ru 2.73 0.99 -0.56; Ta -0.42 -3.31 -0.08; Ru -2.73 0.30 -1.98"}, "host_atoms_displaced_over_1_Å_at_the_start": {"Ru": 1, "Ta": 1}, "rise_in_the_cell's_pressure_on_insertion_GPa": 2.35, "estimated_change_at_a_relaxed_volume_eV": {"solution_energy": -0.11, "barrier": -0.02}, "at_the_top": {"neighbours": {"Ru": {"count": 5, "shortest_Å": 2.53, "mean_Å": 2.84}, "Ta": {"count": 4, "shortest_Å": 2.53, "mean_Å": 2.68}}, "charge_e": -1.11, "volume_Å³": 20.1, "moment_μB": 0.0, "atoms_near": "Ta 0.88 1.06 -2.12; Ru -1.53 -2.01 0.07; Ta 1.60 1.91 0.72; Ru -0.06 0.53 2.60; Ta -2.63 0.94 0.00; Ta 0.51 -1.91 2.01; Ru -1.79 -0.16 -2.23; Ru 0.22 -1.94 -2.29; Ru 2.51 -0.17 1.87; Ru 2.55 -2.28 0.29; Ru -1.25 2.68 -1.76"}, "moving_most_across_the_top": "the guest", "at_the_end": {"neighbours": {"Ru": {"count": 5, "shortest_Å": 2.51, "mean_Å": 2.84}, "Ta": {"count": 6, "shortest_Å": 2.48, "mean_Å": 2.75}}, "charge_e": -1.4, "volume_Å³": 19.5, "moment_μB": 0.0}, "jump_Å": 2.17, "neighbours_left_behind": 6, "other_atoms_that_moved_over_1_Å": ["Ru 1.1", "Ta 1.1"], "band": [[0.0, 0.0], [0.0, 0.07], [0.4, 0.71], [1.0, 1.5], [1.4, 1.32], [1.8, 1.13], [1.9, 1.01], [2.0, 0.86], [2.2, 0.72], [2.2, 0.66]], "other_bands'_tops_eV": ["1.50", "1.83 (unfinished)", "2.24 (unfinished)", "2.51 (unfinished)"], "moved_with_spin": false, "rise_in_the_cell's_pressure_from_start_to_top_GPa": 0.16}}, {"cell": 1, "took_the_site_of_a_host_atom": "Ru", "doubts": ["Some of these results are doubtful; see the notes after them."], "solution_energy_eV": {"r²SCAN": -0.81, "PBEsol": -0.72, "RPBE": -0.75}, "barrier_eV": {"PBEsol": 2.23, "RPBE": 2.11}, "top_over_the_element_eV": {"PBEsol": 1.51, "RPBE": 1.37}, "end_over_start_eV": {"r²SCAN": 2.27, "PBEsol": 2.16, "RPBE": 2.1}, "log10_of_the_hop's_rate_per_s": {"100 °C": {"r²SCAN": -17.8, "PBEsol": -17.3, "RPBE": -15.6, "spread": 2.2}, "400 °C": {"r²SCAN": -3.9, "PBEsol": -3.6, "RPBE": -2.7, "spread": 1.2}}, "in_r²SCAN": {"start's_distance_from_the_void_Å": 1.8, "at_the_start": {"neighbours": {"Ru": {"count": 6, "shortest_Å": 2.76, "mean_Å": 2.94}, "Ta": {"count": 7, "shortest_Å": 2.57, "mean_Å": 2.94}}, "charge_e": -1.25, "volume_Å³": 20.4, "moment_μB": 0.0}, "host_atoms_displaced_over_1_Å_at_the_start": {"Ru": 2}, "rise_in_the_cell's_pressure_on_insertion_GPa": 2.24, "estimated_change_at_a_relaxed_volume_eV": {"solution_energy": -0.1, "barrier": -0.1}, "at_the_top": {"neighbours": {"Ru": {"count": 5, "shortest_Å": 2.61, "mean_Å": 2.77}, "Ta": {"count": 6, "shortest_Å": 2.5, "mean_Å": 2.7}}, "charge_e": -1.43, "volume_Å³": 18.7, "moment_μB": 0.0}, "moving_most_across_the_top": "Ru, 2.6 Å from the guest", "at_the_end": {"neighbours": {"Ru": {"count": 5, "shortest_Å": 2.57, "mean_Å": 2.7}, "Ta": {"count": 5, "shortest_Å": 2.5, "mean_Å": 2.6}}, "charge_e": -1.33, "volume_Å³": 17.9, "moment_μB": 0.0}, "jump_Å": 2.16, "neighbours_left_behind": 6, "other_atoms_that_moved_over_1_Å": ["Ta 2.0", "Ru 1.2"], "band": [[0.0, 0.0], [0.1, 0.12], [0.1, 0.11], [0.6, 0.91], [1.2, 2.13], [1.6, 2.37], [2.0, 1.81], [2.1, 1.01], [2.6, 0.16], [2.1, 1.59], [2.2, 2.21]], "band's_warnings": ["neb_end_point"], "other_bands'_tops_eV": ["3.17", "3.17", "3.21", "3.22", "3.81 (unfinished)", "3.82 (unfinished)", "4.49 (unfinished)"], "moved_with_spin": false, "rise_in_the_cell's_pressure_from_start_to_top_GPa": 0.94}, "notes_on_the_results": {"doubts": ["The end lies under 0.05 eV below the top, on the band or in the single points, so the guest may fall straight back."]}}, {"cell": 2, "took_the_site_of_a_host_atom": "Ta", "solution_energy_eV": {"r²SCAN": -1.09, "PBEsol": -1.0, "RPBE": -0.99}, "barrier_eV": {"r²SCAN": 2.19, "PBEsol": 2.2, "RPBE": 2.01}, "top_over_the_element_eV": {"r²SCAN": 1.1, "PBEsol": 1.2, "RPBE": 1.02}, "end_over_start_eV": {"r²SCAN": -0.01, "PBEsol": 0.09, "RPBE": 0.04}, "log10_of_the_hop's_rate_per_s": {"100 °C": {"r²SCAN": -16.7, "PBEsol": -16.8, "RPBE": -14.2, "spread": 2.6}, "400 °C": {"r²SCAN": -3.3, "PBEsol": -3.3, "RPBE": -1.9, "spread": 1.4}}, "in_r²SCAN": {"start's_distance_from_the_void_Å": 1.5, "at_the_start": {"neighbours": {"Ru": {"count": 6, "shortest_Å": 2.7, "mean_Å": 2.9}, "Ta": {"count": 6, "shortest_Å": 2.65, "mean_Å": 2.88}}, "charge_e": -1.17, "volume_Å³": 20.1, "moment_μB": 0.0, "atoms_near": "Ta 1.10 -1.32 -2.03; Ta -2.59 -0.54 0.43; Ru -1.18 0.52 2.38; Ru -0.54 0.56 -2.63; Ta 0.37 2.54 -1.01; Ru 0.89 2.18 1.48; Ta 2.59 0.86 -0.58; Ru 2.30 -1.74 0.49; Ru -2.25 1.80 -0.84; Ta 1.55 -0.01 2.68; Ru -1.51 -2.04 -1.99; Ta -0.72 -2.06 2.44"}, "host_atoms_displaced_over_1_Å_at_the_start": {"Ru": 1, "Ta": 2}, "rise_in_the_cell's_pressure_on_insertion_GPa": 2.1, "estimated_change_at_a_relaxed_volume_eV": {"solution_energy": -0.1, "barrier": -0.14}, "at_the_top": {"neighbours": {"Ru": {"count": 4, "shortest_Å": 2.52, "mean_Å": 2.78}, "Ta": {"count": 5, "shortest_Å": 2.47, "mean_Å": 2.9}}, "charge_e": -1.21, "volume_Å³": 21.3, "moment_μB": 0.0, "atoms_near": "Ta -0.29 -2.33 0.77; Ru 1.47 2.05 -0.14; Ta -1.44 -0.87 -1.95; Ta 2.14 -0.23 1.43; Ru -2.55 0.52 -0.11; Ru -0.90 2.72 -0.70; Ru 0.27 1.68 2.52; Ta -2.56 -0.62 2.04; Ru 2.71 -1.83 -1.04; Ta -1.87 2.53 1.65; Ta 1.20 -1.32 -3.11"}, "moving_most_across_the_top": "the guest", "at_the_end": {"neighbours": {"Ru": {"count": 4, "shortest_Å": 2.63, "mean_Å": 2.76}, "Ta": {"count": 6, "shortest_Å": 2.54, "mean_Å": 2.7}}, "charge_e": -1.52, "volume_Å³": 19.9, "moment_μB": 0.0}, "jump_Å": 2.72, "neighbours_left_behind": 7, "other_atoms_that_moved_over_1_Å": ["Ru 2.6", "Ta 2.2"], "band": [[0.0, 0.0], [0.1, 0.11], [0.5, 0.11], [0.7, 0.31], [0.7, 0.67], [0.9, 1.13], [1.7, 2.12], [2.5, 1.54], [2.7, 0.71], [2.7, 0.13], [2.7, 0.04]], "other_bands'_tops_eV": ["2.61 (unfinished)", "3.14 (unfinished)", "3.27 (unfinished)", "4.54 (unfinished)"], "moved_with_spin": false, "rise_in_the_cell's_pressure_from_start_to_top_GPa": 1.21}}, {"cell": 2, "took_the_site_of_a_host_atom": "Ta", "solution_energy_eV": {"r²SCAN": 0.31, "PBEsol": 0.24, "RPBE": 0.24}, "barrier_eV": {"r²SCAN": 0.55, "PBEsol": 0.55, "RPBE": 0.51}, "top_over_the_element_eV": {"r²SCAN": 0.86, "PBEsol": 0.79, "RPBE": 0.75}, "end_over_start_eV": {"r²SCAN": 0.01, "PBEsol": 0.21, "RPBE": 0.09}, "log10_of_the_hop's_rate_per_s": {"100 °C": {"r²SCAN": 5.5, "PBEsol": 5.5, "RPBE": 6.0, "spread": 0.5}, "400 °C": {"r²SCAN": 9.0, "PBEsol": 9.0, "RPBE": 9.4, "spread": 0.4}}, "in_r²SCAN": {"start's_distance_from_the_void_Å": 1.3, "at_the_start": {"neighbours": {"Ru": {"count": 5, "shortest_Å": 2.72, "mean_Å": 2.82}, "Ta": {"count": 7, "shortest_Å": 2.56, "mean_Å": 2.84}}, "charge_e": -1.38, "volume_Å³": 19.5, "moment_μB": 0.0, "atoms_near": "Ta -2.04 0.35 -1.50; Ta -0.42 -1.86 1.76; Ru 0.13 2.09 -1.73; Ta 2.37 0.54 -1.23; Ru 0.19 -2.50 -1.22; Ru 2.30 0.30 1.59; Ta 1.21 2.45 0.73; Ru -1.71 2.21 0.48; Ta -0.95 0.69 2.60; Ru -2.31 -1.82 -0.10; Ta 2.19 -2.04 0.62; Ta 0.45 -0.77 -3.14"}, "host_atoms_displaced_over_1_Å_at_the_start": {"Ru": 1, "Ta": 1}, "rise_in_the_cell's_pressure_on_insertion_GPa": 2.43, "estimated_change_at_a_relaxed_volume_eV": {"solution_energy": -0.13, "barrier": -0.01}, "at_the_top": {"neighbours": {"Ru": {"count": 5, "shortest_Å": 2.61, "mean_Å": 2.75}, "Ta": {"count": 7, "shortest_Å": 2.58, "mean_Å": 2.92}}, "charge_e": -1.29, "volume_Å³": 19.4, "moment_μB": 0.0, "atoms_near": "Ta -2.37 0.07 -1.03; Ru 1.90 -0.25 1.77; Ru -0.40 2.15 -1.45; Ta 0.79 2.30 1.10; Ta -0.92 -1.77 1.87; Ru 2.18 -1.22 -1.11; Ru -0.44 -2.55 -0.89; Ta 2.14 1.28 -1.31; Ta -0.02 -0.81 -2.83; Ru -2.16 1.99 0.80; Ta 1.65 -2.68 0.72; Ta -1.68 0.57 2.98"}, "moving_most_across_the_top": "Ta, 5.3 Å from the guest", "at_the_end": {"neighbours": {"Ru": {"count": 7, "shortest_Å": 2.51, "mean_Å": 2.88}, "Ta": {"count": 6, "shortest_Å": 2.61, "mean_Å": 2.88}}, "charge_e": -1.14, "volume_Å³": 19.2, "moment_μB": 0.0}, "jump_Å": 2.27, "neighbours_left_behind": 4, "other_atoms_that_moved_over_1_Å": ["Ta 1.9", "Ta 1.8", "Ru 1.2", "Ta 1.0", "Ta 1.0"], "band": [[0.0, 0.0], [0.3, 0.34], [0.3, 0.3], [0.7, 0.49], [0.8, 0.36], [1.1, -0.07], [1.1, -0.05], [1.2, 0.1], [1.6, 0.4], [2.0, 0.32], [2.3, -0.04]], "band's_warnings": ["neb_end_point"], "other_bands'_tops_eV": ["0.64 (unfinished)", "1.02 (unfinished)", "1.02 (unfinished)", "1.03 (unfinished)", "1.05 (unfinished)"], "moved_with_spin": false, "rise_in_the_cell's_pressure_from_start_to_top_GPa": 0.08}}, {"cell": 3, "solution_energy_eV": {"r²SCAN": 0.04, "PBEsol": 0.2, "RPBE": 0.04}, "barrier_eV": {"r²SCAN": 0.43, "PBEsol": 0.43, "RPBE": 0.42}, "top_over_the_element_eV": {"r²SCAN": 0.47, "PBEsol": 0.63, "RPBE": 0.46}, "end_over_start_eV": {"r²SCAN": -0.65, "PBEsol": -0.71, "RPBE": -0.65}, "log10_of_the_hop's_rate_per_s": {"100 °C": {"r²SCAN": 7.1, "PBEsol": 7.1, "RPBE": 7.2, "spread": 0.1}, "400 °C": {"r²SCAN": 9.9, "PBEsol": 9.9, "RPBE": 10.0, "spread": 0.1}}, "in_r²SCAN": {"start's_distance_from_the_void_Å": 0.6, "at_the_start": {"neighbours": {"Ru": {"count": 3, "shortest_Å": 2.56, "mean_Å": 2.73}, "Ta": {"count": 7, "shortest_Å": 2.48, "mean_Å": 2.71}}, "charge_e": -1.7, "volume_Å³": 19.8, "moment_μB": 0.0}, "host_atoms_displaced_over_1_Å_at_the_start": {}, "rise_in_the_cell's_pressure_on_insertion_GPa": 2.73, "estimated_change_at_a_relaxed_volume_eV": {"solution_energy": -0.15, "barrier": -0.01}, "at_the_top": {"neighbours": {"Ru": {"count": 3, "shortest_Å": 2.63, "mean_Å": 2.84}, "Ta": {"count": 8, "shortest_Å": 2.43, "mean_Å": 2.79}}, "charge_e": -1.73, "volume_Å³": 20.3, "moment_μB": 0.0}, "moving_most_across_the_top": "Ta, 2.6 Å from the guest", "at_the_end": {"neighbours": {"Ru": {"count": 3, "shortest_Å": 2.71, "mean_Å": 2.88}, "Ta": {"count": 7, "shortest_Å": 2.51, "mean_Å": 2.73}}, "charge_e": -1.67, "volume_Å³": 20.7, "moment_μB": 0.0}, "jump_Å": 3.34, "neighbours_left_behind": 7, "other_atoms_that_moved_over_1_Å": ["Ru 1.1", "Ta 1.0"], "band": [[0.0, 0.0], [0.2, 0.18], [0.5, 0.41], [0.9, -0.05], [1.2, -0.23], [1.7, 0.1], [2.3, 0.1], [2.8, -0.12], [3.0, -0.29], [3.2, -0.4], [3.3, -0.56]], "other_bands'_tops_eV": ["0.41", "2.09 (unfinished)", "2.10 (unfinished)"], "moved_with_spin": false, "rise_in_the_cell's_pressure_from_start_to_top_GPa": 0.08}}, {"cell": 3, "solution_energy_eV": {"r²SCAN": -0.02, "PBEsol": 0.1, "RPBE": -0.03}, "barrier_eV": {"r²SCAN": 0.49, "PBEsol": 0.55, "RPBE": 0.47}, "top_over_the_element_eV": {"r²SCAN": 0.46, "PBEsol": 0.65, "RPBE": 0.44}, "end_over_start_eV": {"r²SCAN": -0.12, "PBEsol": -0.13, "RPBE": -0.11}, "log10_of_the_hop's_rate_per_s": {"100 °C": {"r²SCAN": 6.3, "PBEsol": 5.5, "RPBE": 6.6, "spread": 1.1}, "400 °C": {"r²SCAN": 9.5, "PBEsol": 9.1, "RPBE": 9.6, "spread": 0.5}}, "in_r²SCAN": {"start's_distance_from_the_void_Å": 0.8, "at_the_start": {"neighbours": {"Ru": {"count": 5, "shortest_Å": 2.49, "mean_Å": 2.66}, "Ta": {"count": 6, "shortest_Å": 2.55, "mean_Å": 2.81}}, "charge_e": -1.23, "volume_Å³": 18.2, "moment_μB": 0.0, "atoms_near": "Ru -1.33 1.47 1.51; Ru 2.07 -1.43 0.19; Ta 0.06 2.41 -0.81; Ta 0.81 -0.30 2.42; Ru -0.85 0.10 -2.47; Ta -0.09 -2.15 -1.49; Ta -2.70 -0.31 -0.63; Ru 2.03 0.40 -1.89; Ru -0.25 -2.65 1.12; Ta 2.71 1.52 0.40; Ta -1.95 -1.04 2.35"}, "host_atoms_displaced_over_1_Å_at_the_start": {"Ru": 1}, "rise_in_the_cell's_pressure_on_insertion_GPa": 2.54, "estimated_change_at_a_relaxed_volume_eV": {"solution_energy": -0.13, "barrier": -0.01}, "at_the_top": {"neighbours": {"Ru": {"count": 3, "shortest_Å": 2.42, "mean_Å": 2.56}, "Ta": {"count": 7, "shortest_Å": 2.6, "mean_Å": 2.83}}, "charge_e": -1.47, "volume_Å³": 19.6, "moment_μB": 0.0, "atoms_near": "Ru 2.09 -0.50 -1.11; Ta -2.40 0.28 0.96; Ta -0.79 -2.17 1.22; Ru -0.35 2.60 0.19; Ta 0.37 0.85 2.47; Ru -1.41 1.27 -1.84; Ta 1.96 -1.45 1.26; Ta -1.45 -1.49 -1.80; Ta 1.35 1.52 -2.24; Ta 2.30 2.47 0.52"}, "moving_most_across_the_top": "Ru, 2.4 Å from the guest", "at_the_end": {"neighbours": {"Ru": {"count": 3, "shortest_Å": 2.5, "mean_Å": 2.58}, "Ta": {"count": 7, "shortest_Å": 2.53, "mean_Å": 2.77}}, "charge_e": -1.6, "volume_Å³": 19.6, "moment_μB": 0.0}, "jump_Å": 2.36, "neighbours_left_behind": 6, "other_atoms_that_moved_over_1_Å": ["Ru 2.6"], "band": [[0.0, 0.0], [0.0, 0.19], [0.3, 0.33], [0.9, 0.5], [1.2, 0.42], [1.4, 0.45], [1.6, 0.38], [2.0, 0.48], [2.1, 0.56], [2.3, 0.12], [2.4, -0.08]], "other_bands'_tops_eV": ["0.73 (unfinished)", "0.73 (unfinished)", "0.85 (unfinished)", "0.85 (unfinished)", "1.17 (unfinished)"], "moved_with_spin": false, "rise_in_the_cell's_pressure_from_start_to_top_GPa": 0.1}}], "run_times": ["a search for paths on the learned potential PET-MAD-S 1.6 (101 atoms): 3,495 s on 16 vCPUs (AMD EPYC).", "r²SCAN relaxations and elastic bands in our DFT code, for a guest in a void, 12 runs (101 atoms): 54 to 152 s each on one H200.", "searches for saddles and their ends with a learned potential, and not DFT, 7 runs (101 atoms): 65 to 149 s each on one shared H100.", "searches for lower electronic states, and single points in r²SCAN, PBEsol and RPBE, in our DFT code, 8 runs (100 to 101 atoms): 51 to 172 s each on one H200.", "r²SCAN relaxations and elastic bands in our DFT code, for a guest in a void, 4 runs (101 atoms): 47 to 163 s each on one H100.", "a search for paths on the learned potential PET-MAD-S 1.6 (101 atoms): 1,290 s on 4 vCPUs (Intel Xeon).", "searches for lower electronic states, and single points in r²SCAN, PBEsol and RPBE, in our DFT code (101 atoms): 188 s on one H100.", "r²SCAN relaxation of an element's crystal in our DFT code (1 atoms): 9 s on 8 vCPUs (AMD EPYC).", "PBEsol relaxation of an element's crystal in our DFT code (1 atoms): 7 s on 8 vCPUs (AMD EPYC).", "RPBE relaxation of an element's crystal in our DFT code (1 atoms): 7 s on 8 vCPUs (AMD EPYC)."]}